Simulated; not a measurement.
{"material": "amorphous SiO₂/largely crystalline HfO₂ with an oxide layer of 50% Mg and 50% W, at 3.6×10¹⁴ cations/cm²", "family": "thinner and thicker dipole layers between amorphous silica and largely crystalline hafnia", "design": {"dopant": "Mg", "codopant": "W", "share": 50, "cations": 4}, "added_cations_1e14_per_cm2": {"Mg": 1.81, "W": 1.81}, "method": "Learned potentials made this structure. NEP89 quenched the two films, and PET-MAD relaxed them, and then, with every mass set to 25 u, melted the middle of the stack at 5000 K, held it at 3200 K for 4.5 ps, cooled it to 1400 K in 9 ps and then to 100 K, and relaxed it. r²SCAN at 500 eV (PAW, Γ point, dipole correction) then relaxed it for up to 12 steps, towards 0.12 eV/Å. Atoms tagged 0 stayed where the potentials put them, and those tagged 2 moved as one body. The undoped stacks' and crystalline oxides' values were calculated beforehand in the DFT code, with the same PAW files. A threshold shift is the vacuum step of a blank, which is the same stack with a layer of HfO₂, less this stack's. The blank's layer has as many cations as this one. What HSE06 adds to the blank is taken from a blank with eight. No cell was tested for whether bonds still join the silica to the hafnia.", "check_against_measurements": "At this dose the method failed its check. With La, Al and Y, mean shifts from the blank were 0.165 V off, where predicting no shift gives 0.166, though the three came out in the measured order. From the stack with no layer, which wasn't the check's zero, they were 0.05 V off. The measured values were interpolated or scaled from other doses, and the other elements and quantities are unchecked at this one. Measured with Mg alone, in other stacks: −0.2 V (Ritzenthaler et al., ICICDT 2015) and −0.5 V (Sato et al., VLSI Symposium 2008), both at unknown doses. No measured shift was compared for W.", "limits": "There is no silicon channel, gate metal or fixed charge, and the layer was put at the interface by hand. The potentials have no explicit long-range electrostatics. PET-MAD's energies favour large dipoles more than r²SCAN's do, so it probably exaggerates differences between layers. The slab's free faces can set its gap. The melt's height is fixed by an assumed volume for each oxide, which the added thickness mostly repeats.", "note": "This is one small glass. Its step scatters from glass to glass by 0.6 to 1.2 V, depending on the layer, so only the mean of many is a prediction. A state's shares are as the DFT code divides it among the atoms, and another division would give other shares.", "zero_of_the_shifts": "The blank only adds HfO₂ to HfO₂, which should shift nothing, yet its vacuum step lies 0.21 ± 0.05 V from that of the stack with no layer, for an unknown cause. So the zero of these shifts is unsure by about that much, and those from the blank were mostly more negative than the measured ones.", "threshold_shift_of_all_cells_V": {"mean": -0.209, "standard_error": 0.069, "cells": 128, "mean_from_the_stack_with_no_layer": 0.004}, "r2SCAN": {"vacuum_step_hafnia_less_silica_eV": -1.736, "slab_gap_eV": 3.239, "highest_filled_state_shares": {"O": 0.94, "Si": 0.0, "Hf": 0.05, "W": 0.0, "Mg": 0.0}, "lowest_empty_state_shares": {"O": 0.42, "Si": 0.01, "Hf": 0.03, "W": 0.54, "Mg": 0.0}, "threshold_shift_V": 0.194, "largest_force_left_eV_per_angstrom": 0.077, "dopants": {"Mg": {"effective_coordination_number": 3.97, "oxygen_bond_angstrom": 2.03, "share_of_its_oxygens_on_Si": 0.67, "share_of_its_oxygens_on_Hf": 0.56}, "W": {"effective_coordination_number": 4.33, "oxygen_bond_angstrom": 1.83, "share_of_its_oxygens_on_Si": 0.11, "share_of_its_oxygens_on_Hf": 0.78}}, "Si_O_Si_bridges": 42, "oxygens_on_one_Si": 12, "O_O_bonds": 0}, "structure_from_the_learned_potentials": {"cell_angstrom": [10.5, 10.5, 28.0], "elements": "O Si Si Si O O O Si O O O O O O O Si O O Si Si O O Si O O Si O O Si O Si O Si O Si O O O Si O O O O O Si Si O O O Si O O O O Si O O Si O O O O O Si O Si O Si Si Si O O O O O Hf O Hf O O Hf Hf Hf Hf Hf O O O Hf O O O O Hf O Hf O O O O O O O O O O O O O Hf O Hf Hf O Hf Hf O O O O Hf Hf O O O Hf O O Hf O Hf Hf Hf O O O Hf O O O O Hf O O O W O O Mg O Mg O W O O O", "tags": "111010100110101011000100100011101000011111101111011010101000010100111010111121111111212121222221221212221222122122211111211122211122221122122121111111111111", "positions_angstrom": [[8.238, 5.181, 15.379], [6.697, 9.238, 10.559], [2.739, 6.535, 10.92], [6.634, 8.382, 7.498], [5.678, 1.244, 12.314], [3.826, 2.789, 8.812], [7.303, 7.988, 11.416], [9.465, 2.589, 8.265], [0.504, 2.255, 7.802], [10.278, 3.652, 12.164], [3.054, 5.35, 9.798], [0.215, 10.23, 7.759], [5.182, 9.51, 11.113], [9.564, 5.928, 6.078], [7.499, 0.133, 10.784], [0.152, 10.073, 6.124], [0.511, 1.189, 12.488], [7.051, 2.803, 10.59], [8.408, 1.641, 5.829], [4.251, 2.934, 7.273], [5.741, 6.997, 7.499], [1.055, 9.172, 11.993], [5.97, 5.375, 7.42], [7.142, 5.053, 6.357], [7.357, 5.379, 11.22], [5.689, 0.572, 6.091], [8.088, 7.968, 6.954], [10.138, 7.206, 8.388], [9.856, 2.234, 12.996], [9.788, 2.643, 9.878], [6.401, 4.284, 10.416], [8.391, 1.663, 7.463], [3.429, 3.805, 10.057], [6.766, 9.087, 8.94], [2.854, 0.858, 6.136], [1.548, 0.157, 5.464], [4.211, 0.313, 5.421], [1.285, 0.58, 9.993], [0.231, 6.692, 9.759], [4.845, 3.994, 10.907], [4.063, 6.955, 11.683], [9.653, 6.109, 17.351], [1.99, 3.217, 10.655], [4.683, 4.481, 6.974], [8.232, 6.316, 16.446], [4.605, 0.004, 12.255], [9.101, 6.439, 13.029], [8.361, 1.737, 12.583], [3.076, 2.492, 6.211], [7.141, 1.504, 11.574], [0.271, 5.08, 9.922], [6.43, 4.784, 8.856], [1.674, 7.385, 9.994], [9.149, 4.119, 7.869], [8.272, 6.691, 11.644], [2.651, 0.53, 7.746], [10.103, 3.092, 17.116], [9.586, 7.378, 6.855], [9.504, 0.503, 5.43], [8.792, 3.213, 5.43], [6.974, 1.133, 5.24], [3.063, 0.418, 11.998], [6.045, 9.573, 6.585], [1.453, 0.184, 11.594], [5.433, 1.809, 7.127], [8.686, 4.574, 6.375], [9.644, 7.203, 10.853], [9.255, 9.091, 15.629], [0.381, 3.642, 10.644], [1.196, 0.878, 8.38], [8.734, 0.097, 15.835], [10.424, 8.464, 5.958], [8.389, 2.777, 19.019], [3.447, 10.054, 16.399], [1.307, 2.867, 19.128], [8.46, 1.784, 16.984], [10.134, 1.364, 20.945], [3.144, 4.095, 18.654], [4.863, 7.856, 19.041], [1.486, 5.243, 18.15], [5.184, 1.553, 17.536], [10.265, 9.388, 18.688], [1.005, 6.801, 16.816], [9.987, 4.37, 18.703], [6.634, 5.143, 22.333], [4.708, 2.065, 15.479], [4.885, 9.095, 22.698], [5.031, 2.771, 19.125], [4.885, 7.727, 21.228], [1.807, 2.424, 15.479], [3.13, 3.893, 20.748], [6.634, 6.611, 20.939], [10.137, 3.892, 20.751], [10.133, 5.142, 22.336], [3.132, 1.364, 20.942], [6.462, 9.194, 18.492], [4.881, 3.846, 22.698], [1.386, 9.092, 22.699], [6.829, 6.059, 17.325], [10.133, 6.612, 20.943], [6.957, 0.493, 17.745], [1.386, 3.845, 22.71], [1.383, 1.034, 22.76], [8.384, 1.038, 22.759], [5.534, 8.541, 16.728], [8.38, 6.29, 22.757], [6.641, 3.89, 20.75], [4.885, 1.036, 22.752], [4.812, 5.261, 18.724], [4.884, 2.477, 21.227], [6.641, 9.14, 20.744], [1.157, 1.751, 17.472], [1.383, 7.726, 21.225], [1.383, 6.288, 22.757], [8.384, 7.729, 21.225], [0.453, 7.616, 13.123], [6.704, 2.956, 17.086], [10.499, 8.689, 16.746], [0.709, 6.314, 14.937], [8.384, 8.584, 18.926], [10.134, 10.389, 22.331], [3.138, 9.162, 18.498], [3.183, 2.395, 17.514], [3.504, 4.17, 13.906], [3.136, 6.612, 20.943], [6.636, 10.392, 22.329], [10.136, 9.141, 20.744], [4.518, 6.987, 15.02], [6.754, 4.275, 18.707], [1.68, 0.034, 18.466], [1.383, 2.479, 21.234], [8.386, 2.481, 21.232], [3.133, 10.388, 22.329], [8.389, 3.846, 22.709], [9.908, 8.892, 14.202], [9.892, 0.736, 18.032], [3.133, 5.141, 22.334], [6.638, 1.363, 20.94], [8.188, 7.9, 16.006], [4.886, 6.289, 22.76], [8.387, 9.095, 22.701], [4.866, 6.632, 17.16], [3.133, 9.14, 20.742], [4.669, 9.756, 13.784], [4.723, 10.448, 18.736], [3.902, 8.798, 15.154], [2.967, 7.613, 17.029], [8.343, 5.28, 19.279], [3.583, 6.124, 13.383], [3.664, 4.734, 16.546], [9.676, 4.801, 14.209], [1.777, 6.196, 12.279], [3.387, 3.268, 15.412], [1.32, 8.02, 19.043], [9.742, 2.792, 14.48], [2.386, 8.405, 14.358]]}, "structure_after_r2SCAN": {"cell_angstrom": [10.5, 10.5, 28.0], "elements": "O Si Si Si O O O Si O O O O O O O Si O O Si Si O O Si O O Si O O Si O Si O Si O Si O O O Si O O O O O Si Si O O O Si O O O O Si O O Si O O O O O Si O Si O Si Si Si O O O O O Hf O Hf O O Hf Hf Hf Hf Hf O O O Hf O O O O Hf O Hf O O O O O O O O O O O O O Hf O Hf Hf O Hf Hf O O O O Hf Hf O O O Hf O O Hf O Hf Hf Hf O O O Hf O O O O Hf O O O W O O Mg O Mg O W O O O", "tags": "111010100110101011000100100011101000011111101111011010101000010100111010111121111111212121222221221212221222122122211111211122211122221122122121111111111111", "positions_angstrom": [[8.238, 5.241, 15.182], [6.694, 9.295, 10.529], [2.821, 6.609, 10.692], [6.634, 8.382, 7.498], [5.665, 1.404, 12.148], [3.826, 2.789, 8.812], [7.33, 8.07, 11.4], [9.465, 2.589, 8.265], [0.504, 2.255, 7.802], [10.307, 3.647, 12.232], [3.062, 5.349, 9.642], [0.215, 10.23, 7.759], [5.176, 9.616, 11.033], [9.564, 5.928, 6.078], [7.504, 0.192, 10.698], [0.152, 10.073, 6.124], [0.5, 1.183, 12.51], [7.086, 2.886, 10.502], [8.408, 1.641, 5.829], [4.251, 2.934, 7.273], [5.741, 6.997, 7.499], [1.16, 9.226, 11.785], [5.97, 5.375, 7.42], [7.142, 5.053, 6.357], [7.366, 5.46, 11.172], [5.689, 0.572, 6.091], [8.088, 7.968, 6.954], [10.138, 7.206, 8.388], [9.81, 2.195, 12.953], [9.798, 2.7, 9.891], [6.398, 4.351, 10.404], [8.391, 1.663, 7.463], [3.436, 3.833, 10.028], [6.766, 9.087, 8.94], [2.854, 0.858, 6.136], [1.548, 0.157, 5.464], [4.211, 0.313, 5.421], [1.246, 0.7, 9.978], [0.267, 6.744, 9.744], [4.843, 4.056, 10.89], [4.194, 7.057, 11.331], [9.556, 6.483, 16.995], [1.999, 3.29, 10.681], [4.683, 4.481, 6.974], [8.153, 6.54, 16.06], [4.599, 0.177, 12.101], [9.128, 6.447, 12.941], [8.341, 1.772, 12.47], [3.076, 2.492, 6.211], [7.138, 1.574, 11.444], [0.246, 5.146, 10.01], [6.43, 4.784, 8.856], [1.725, 7.429, 9.796], [9.149, 4.119, 7.869], [8.29, 6.764, 11.597], [2.651, 0.53, 7.746], [10.015, 3.497, 16.728], [9.586, 7.378, 6.855], [9.504, 0.503, 5.43], [8.792, 3.213, 5.43], [6.974, 1.133, 5.24], [3.064, 0.6, 11.872], [6.045, 9.573, 6.585], [1.471, 0.264, 11.536], [5.433, 1.809, 7.127], [8.686, 4.574, 6.375], [9.716, 7.329, 10.855], [9.111, 9.3, 15.167], [0.388, 3.684, 10.668], [1.196, 0.878, 8.38], [8.507, 0.27, 15.319], [10.424, 8.464, 5.958], [8.282, 3.175, 18.623], [3.326, 10.431, 16.105], [1.204, 3.227, 18.712], [8.393, 2.105, 16.298], [10.003, 1.779, 20.52], [3.047, 4.44, 18.242], [4.745, 8.254, 18.646], [1.395, 5.625, 17.822], [5.106, 1.905, 17.104], [10.13, 9.795, 18.234], [0.928, 7.16, 16.537], [9.841, 4.738, 18.305], [6.503, 5.558, 21.909], [4.598, 2.357, 15.07], [4.755, 9.51, 22.274], [4.908, 3.143, 18.69], [4.755, 8.142, 20.803], [1.675, 2.864, 15.029], [2.999, 4.308, 20.323], [6.503, 7.026, 20.514], [10.007, 4.308, 20.326], [10.003, 5.557, 21.912], [3.001, 1.779, 20.518], [6.346, 9.611, 18.085], [4.75, 4.261, 22.274], [1.256, 9.507, 22.275], [6.703, 6.351, 16.876], [10.002, 7.027, 20.519], [6.85, 0.83, 17.213], [1.255, 4.26, 22.286], [1.252, 1.45, 22.336], [8.253, 1.453, 22.334], [5.423, 8.899, 16.347], [8.25, 6.705, 22.333], [6.51, 4.306, 20.326], [4.754, 1.451, 22.328], [4.695, 5.627, 18.375], [4.754, 2.892, 20.802], [6.511, 9.555, 20.32], [1.034, 2.145, 17.039], [1.253, 8.142, 20.8], [1.252, 6.704, 22.333], [8.254, 8.144, 20.801], [0.47, 7.705, 12.908], [6.616, 3.271, 16.644], [10.336, 9.007, 16.332], [0.716, 6.498, 14.703], [8.26, 8.982, 18.504], [10.003, 10.804, 21.906], [3.019, 9.592, 18.126], [3.07, 2.75, 17.07], [3.552, 4.46, 13.523], [3.005, 7.028, 20.518], [6.506, 10.807, 21.905], [10.005, 9.556, 20.319], [4.437, 7.282, 14.732], [6.655, 4.594, 18.273], [1.519, 0.432, 18.087], [1.252, 2.895, 20.81], [8.255, 2.896, 20.807], [3.002, 10.803, 21.905], [8.258, 4.262, 22.284], [9.82, 9.054, 13.77], [9.761, 1.096, 17.424], [3.002, 5.556, 21.91], [6.507, 1.778, 20.515], [8.076, 8.065, 15.486], [4.755, 6.704, 22.336], [8.257, 9.51, 22.276], [4.776, 6.962, 16.838], [3.002, 9.555, 20.318], [4.67, 9.986, 13.614], [4.639, 10.847, 18.37], [3.794, 9.087, 14.939], [2.89, 7.999, 16.69], [8.19, 5.665, 18.851], [3.74, 6.388, 13.091], [3.589, 5.067, 16.17], [9.73, 4.855, 14.074], [1.909, 6.36, 12.097], [3.315, 3.603, 15.029], [1.174, 8.416, 18.607], [9.505, 2.691, 14.464], [2.276, 8.7, 14.13]]}, "run_times": ["melt and quench of 2 cells with the learned potential PET-MAD, 64 runs (156 atoms): 2,168 to 6,032 s each on 4 vCPUs (AMD EPYC, Intel Xeon).", "r²SCAN relaxation, 128 runs (156 atoms): 76 to 901 s each on 16 vCPUs (AMD EPYC, Intel Xeon).", "HSE06 single point, 4 runs (156 atoms): 387 to 695 s each on 16 vCPUs (AMD EPYC)."]}